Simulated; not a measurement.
{"formula": "InGaAlSb3", "space_group": "Imm2", "property": "point defect", "of": {"defect": "Sb vacancy", "site": ["Sb", "2b", 0, 0.5, 0.9095]}, "method": {"name": "HSE06 supercell at one k-point, with the atoms held where r²SCAN+rVV10 left them after a search in PBEsol, and corrected for its size", "program": "VASP 6.6.1, with our DFT code for the band gap and the permittivities, our DFT code for the step to the valence-band top, and pydefect 0.10.1 for the correction", "known_error": "Seven anion vacancies' levels were 0.5 eV from measured ones on average. Any check of this hybrid's levels against measurement, here or in the notes, used r²SCAN's step from the supercell's highest filled level to the valence-band top. None was repeated with the hybrid's own step, which is used here. That step is calculated in our DFT code, and is taken to be the same in VASP."}, "notes": ["Charges from +3 to −3 were calculated, in a supercell of 54 atoms whose images lie 13.3 Å apart. There, at one mean-value k-point, away from Γ, VASP relaxed 21 defect structures with PBEsol, and then, with r²SCAN+rVV10, the best at each charge that the defect held. A relaxation stops, often at its first step in the second functional, once it is predicted to gain under 4 meV more in the first or 8 meV in the second, and that gain is counted. One that runs out of steps may have up to 50 meV left. The size correction (after Kumagai and Oba) uses a static permittivity of 14.6 to 14.9 by axis. Of three sites it is on the one that is lowest at a charge of +3, by 0.33 and 0.83 eV in PBEsol. Its other charges were started only there, and on another site its levels may differ.", "The remaining notes are on the crystal's structure and ground state.", "Without spin–orbit coupling, a narrow gap in r²SCAN+rVV10 of a compound of Sb, Te, Hg or Tl can be too wide as well as too narrow.", "With spin–orbit coupling a gap in r²SCAN+rVV10 is usually too narrow, so it needn't be nearer the real one than the gap without."], "caution": "Some of these results are doubtful; see the notes after them.", "structure": {"cell": {"a": 4.417, "b": 4.424, "c": 18.834}, "sites": [["In", "2a", 0, 0, 0], ["Ga", "2a", 0, 0, 0.3305], ["Al", "2a", 0, 0, 0.6705], ["Sb", "2b", 0, 0.5, 0.2509], ["Sb", "2b", 0, 0.5, 0.5911], ["Sb", "2b", 0, 0.5, 0.9095]], "relaxed_in": "r²SCAN+rVV10", "starting_structure": "a calculated one from the Materials Project"}, "values": {"host_band_gap_eV": 0.95, "stable_charges": null, "transition_levels": [{"charges": "+1/-1", "above_valence_band_eV": 0.48, "below_conduction_band_eV": 0.47}, {"charges": "-1/-2", "above_valence_band_eV": null, "below_conduction_band_eV": null}]}, "ground_state": {"method": "r²SCAN+rVV10", "program": "our DFT code", "energy_above_hull_meV_per_atom": 13, "magnetic_order": "none"}, "notes_on_the_results": {"notes": ["VASP then ran HSE06 on five of the defect's structures and on the perfect cell, with the atoms held. Those are the states that were stable in r²SCAN or might become so, and the hybrid hasn't tested any other charge. The valence-band top is the perfect cell's highest level, moved by HSE06's own step from its k-point to the true top, and the gap of 0.9 eV is HSE06's by our DFT code. These values leave out spin–orbit coupling, which narrows the ground state's gap by 0.20 eV. The step from the perfect cell's highest filled level to the valence-band top is 0.22 eV, by two HSE06 runs in our DFT code on r²SCAN+rVV10's structures: the perfect supercell at its one k-point, and the crystal's own cell on a k-mesh. Having only one k-point shifts that level, usually downwards through the exact exchange, and counting the step from it cancels that error.", "At a charge of −2 the defect keeps a hole that may be widely spread, and that it would lose at a charge of −3, which didn't come out stable. In so small a cell that hole's exchange with itself and the size correction would bind it too deeply, so the stable charges, and any level beside −2, aren't settled.", "As the Fermi level rises through the gap, the defect's charge seems to go from +1 to −1, then −2. (+1/−1) lies 0.48 eV above the valence-band top and 0.47 eV below the conduction-band bottom. It takes more than one electron at once, but there the charge 0 lies 0.05 eV higher, so near that a negative U isn't shown. (−1/−2) isn't settled, and came out 0.83 eV above the valence-band top and 0.12 eV below the conduction-band bottom.", "Counting from the valence-band top, the study from r²SCAN+rVV10's energies, in the same gap, has (+1/−1) at 0.30 eV; (−1/−2) at 0.74 eV.", "At a charge of +1, its 2 nearest Ga (at first 2.66 Å away) move about 0.55 Å outwards, and its 2 nearest In (at first 2.79 Å away) move about 0.55 Å inwards. At a charge of −1, one In atom nearby moves 1.1 Å towards the site, and then has 3 Sb at 2.95 to 3.13 Å, 1 In at 3.00 Å and 1 Ga at 3.01 Å. At a charge of −2, with one unpaired electron and 32% of the atoms' spin on one Sb and one In, one In atom nearby moves 2.8 Å, into the empty site, and then has 2 Ga at 2.61 to 2.67 Å and 1 In at 2.79 Å.", "That near the conduction-band bottom, and at so high a charge, (−1/−2) may not lie in the gap at all, given the error of the correction for the cell's size.", "At a charge of −2 it has in effect become In on Sb's site beside a vacancy of In. No barrier to that change was calculated, so a plain vacancy may persist, with other levels. Only the nearest neighbours are listed, so longer bonds may be left out."]}, "run_times": {"this_property": ["Our DFT code, r²SCAN single point, 2 runs (6 atoms): 11 s (48 k-points) and 31 s (200 k-points) on 4 vCPUs (AMD EPYC).", "Our DFT code, r²SCAN single point with band energies, 2 runs (6 atoms, 147 k-points): 13 s (bands at 4 k-points) and 29 s (bands at 110 k-points) on 4 vCPUs (AMD EPYC).", "Our DFT code, HSE06 single point with band energies (6 atoms, 72 k-points, bands at 2 k-points): 49 s on 16 vCPUs (AMD EPYC).", "Our DFT code, r²SCAN single point with band energies (6 atoms, 147 k-points, bands at 4 k-points): 10 s on 4 vCPUs (AMD EPYC).", "Our DFT code, r²SCAN DFPT Γ-point phonons, permittivity and Born charges with their ground state (6 atoms, 200 k-points, further k-points of its own for the field's response): 73 s on 16 vCPUs (AMD EPYC).", "pydefect, finite-size charge corrections, 27 runs: 2 to 3 s each on 4 vCPUs (AMD EPYC), summing to 61 s.", "Our DFT code, HSE06 single point of the perfect supercell for the step to the valence-band top (54 atoms, 1 k-point): 10 s on 16 vCPUs (Intel Xeon).", "Our DFT code, HSE06 single point with band edges for the step to the valence-band top (6 atoms, 108 k-points): 8 s on 16 vCPUs (Intel Xeon).", "Its runs, timed or not, include those on the perfect crystal, and the semilocal search for the defect's structures."]}}